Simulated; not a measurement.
{"formula": "SnTaS4", "space_group": "C2/m", "property": "relaxed structure and formation energy", "method": {"name": "r²SCAN+rVV10", "program": "dft", "known_error": "On layered crystals in our tests, it missed measured formation enthalpies by 0.08 eV per atom and volumes by 1.9% on average. Its competing phases and elements may have used any of our builds. Put on one zero, their energies agreed within 0.13 meV per atom in nine of ten, but about one magnetic run in fifty ended in another state."}, "notes": ["A learned potential took the relaxation's first steps, and DFT finished it. No distortion of lower symmetry was looked for, except any that an order of spins or orbitals brings, so the crystal may be unstable against one.", "The values with spin–orbit coupling rest on a further run, with no atom moved. All the others leave it out.", "The hull is built from a list of measured and predicted phases of these elements, in the same method. Most of those were relaxed by a learned potential and then loosely by DFT, which in a few left the potential's cell as it was.", "In our tests the cohesive energies of 22 transition metals missed by 0.4 eV per atom on average, and a compound carries its elements' errors in proportion.", "The states at the Fermi level are averaged over about 0.1 eV.", "A label such as S1 counts that element's sites, in the structure's order.", "The formation energy is relative to grey Sn, bcc Ta and orthorhombic S₈.", "Our list of phases has no other structure of this formula, so none was compared."], "structure": {"cell": {"a": 13.162, "b": 3.541, "c": 6.467, "beta": 118.77}, "sites": [["Sn", "2a", 0, 0, 0], ["Ta", "2d", 0, 0.5, 0.5], ["S", "4i", 0.1228, 0, 0.7772], ["S", "4i", 0.3769, 0, 0.688]], "relaxed_in": "r²SCAN+rVV10", "before_relaxation": {"source": "a calculated one from the Open Quantum Materials Database", "space_group": "C2/m", "cell": {"a": 13.988, "b": 3.561, "c": 6.5, "beta": 116.64}, "sites": [["Sn", "2a", 0, 0, 0], ["Ta", "2d", 0, 0.5, 0.5], ["S", "4i", 0.1146, 0, 0.7657], ["S", "4i", 0.3845, 0, 0.695]]}}, "values": {"formation_energy_eV_per_atom": -0.808, "energy_above_hull_meV_per_atom": 57, "cohesive_energy_eV_per_atom": 4.83, "band_gap_eV": 0.0, "states_at_fermi_level_per_eV_per_atom": 0.44, "unenhanced_sommerfeld_coefficient_mJ_per_K2_per_mol_of_atoms": 1.03, "density_g_per_cm3": 5.38, "volume_Å3_per_atom": 22.02, "magnetic_order": "none", "formation_energy_with_spin_orbit_eV_per_atom": -0.803, "band_gap_with_spin_orbit_eV": 0.0, "states_at_fermi_level_with_spin_orbit_per_eV_per_atom": 0.44, "dimensions_of_bonding": 2, "is_polar": false, "nearest_neighbours_Å": {"Ta–S": 2.45, "Sn–S": 2.59}, "neighbours": {"Sn": "6 S (4 at 2.59 and 2 at 2.63 Å) [SnS₆ octahedron, angles 84 to 96°]", "Ta": "6 S (2 at 2.45 and 4 at 2.48 Å) [TaS₆ octahedron]", "S1": "2 Ta at 2.48 Å and 1 Sn at 2.63 Å", "S2": "1 Ta at 2.45 Å and 2 Sn at 2.59 Å"}, "shortest_distances_of_other_pairs_Å": {"Sn–Sn": 3.54, "Ta–Ta": 3.54, "Sn–Ta": 3.69}, "lowest_mixture_of_other_formulas": [{"formula": "SnS2", "space_group": "P-3m1", "share_of_atoms": 0.5, "formation_energy_eV_per_atom": -0.521, "structure_is_from": "the Materials Project"}, {"formula": "TaS2", "space_group": "P6_3/mmc", "share_of_atoms": 0.5, "formation_energy_eV_per_atom": -1.209, "structure_is_from": "the Materials Project"}], "energy_above_that_mixture_meV_per_atom": 57}, "notes_on_the_results": {"notes": ["Through its 6 S, Sn shares edges with 2 Sn and 4 Ta. Through its 6 S, Ta shares edges with 4 Sn and 2 Ta.", "The strongest bonds, judged by their lengths, form layers, and the shortest contact between those is S–S at 3.52 Å.", "No lower state came from starting with parallel or opposed spins."]}, "run_times": {"relaxation_and_ground_state": ["The learned potential PET-MAD, first guess at the structure, which DFT may not use (6 atoms): 15 s on 4 vCPUs (AMD EPYC).", "r²SCAN+rVV10 single point, 5 runs (6 atoms): from 10 s (64 k-points, spin-polarised) to 11 s (432 k-points, light settings) on 4 vCPUs (AMD EPYC), summing to 52 s.", "r²SCAN+rVV10 single point, 8 runs (spin-polarised, light settings): from 7 s to 14 s (both of those: 6 atoms, 384 k-points) on 16 vCPUs, summing to 89 s.", "r²SCAN+rVV10 relaxation, 4 runs (6 atoms): from 7 s (288 k-points, 2 steps) to 19 s (768 k-points, 7 steps) on 16 vCPUs, summing to 57 s.", "r²SCAN+rVV10 single point with band energies (6 atoms, 384 k-points, bands at 434 k-points): 7 s on 16 vCPUs (AMD EPYC).", "r²SCAN+rVV10 single point with density of states (6 atoms, 135 k-points, 1,080-point k-mesh for the density of states): 7 s on 16 vCPUs (AMD EPYC).", "r²SCAN+rVV10+SOC single point with density of states (6 atoms, 135 k-points, 1,080-point k-mesh for the density of states): 16 s on 16 vCPUs (AMD EPYC).", "Together these used 51 vCPU-minutes."]}}